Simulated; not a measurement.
{"formula": "Cs3Nb2S11", "space_group": "P2_1/c", "property": "band gap under pressure", "method": {"name": "r²SCAN+rVV10, from cells of slightly less and more volume with the shape and atoms relaxed, at 0 K", "program": "dft", "known_error": "In our tests of r²SCAN on nine mostly stiff crystals without moments, the gap's dE/d ln V was on average 1.0 eV from the measured one and its dE/dP 7 meV per GPa, though a soft crystal's error per GPa can be many times that."}, "notes": ["The remaining notes are on the crystal's structure and ground state.", "The gap in r²SCAN+rVV10 is typically 20 to 30% too narrow, by our tests."], "structure": {"cell": {"a": 12.045, "b": 8.146, "c": 19.541, "beta": 103.75}, "sites": [["Cs", "4e", 0.0088, 0.1797, 0.3383], ["Cs", "4e", 0.2283, 0.1836, 0.1204], ["Cs", "4e", 0.4587, 0.1507, 0.3563], ["Nb", "4e", 0.1965, 0.7266, 0.9963], ["Nb", "4e", 0.289, 0.6369, 0.3422], ["S", "4e", 0.0018, 0.123, 0.5143], ["S", "4e", 0.0824, 0.5207, 0.4565], ["S", "4e", 0.1082, 0.7262, 0.8432], ["S", "4e", 0.2062, 0.6116, 0.7827], ["S", "4e", 0.2284, 0.0729, 0.7702], ["S", "4e", 0.2549, 0.0518, 0.4719], ["S", "4e", 0.2541, 0.745, 0.6122], ["S", "4e", 0.2535, 0.5027, 0.454], ["S", "4e", 0.3693, 0.634, 0.9624], ["S", "4e", 0.4742, 0.7101, 0.3187], ["S", "4e", 0.4837, 0.5673, 0.4081]], "relaxed_in": "r²SCAN+rVV10", "starting_structure": "a measured one from the Crystallography Open Database"}, "values": {"gap_slope_with_pressure_meV_per_GPa": -68.1, "gap_slope_with_log_volume_eV": 1.18, "least_direct_gap_slope_with_log_volume_eV": 1.19, "hydrostatic_bulk_modulus_GPa": 17.4}, "ground_state": {"method": "r²SCAN+rVV10", "program": "dft", "energy_above_hull_meV_per_atom": 0, "band_gap_eV": 1.72, "magnetic_order": "none"}, "notes_on_the_results": {"notes": ["With 2% less and more volume (steps of 0.02 in ln V), and the shape and atoms relaxed, the pressure changes by +0.37 and −0.32 GPa, which is a bulk modulus of 17.4 GPa. Each 1% of volume changes a by 0.29%, b by 0.31% and c by 0.35%, and the angles too.", "The r²SCAN+rVV10 gap changes by −23 meV when squeezed and by +24 meV when stretched, so dE/d ln V is 1.18 eV and dE/dP is −68.1 meV per GPa.", "The least direct gap changes by −24 meV when squeezed and by +24 meV when stretched, so its dE/d ln V is 1.19 eV and its dE/dP is −68.3 meV per GPa."]}, "run_times": {"this_property": ["r²SCAN+rVV10 relaxation in a fixed cell, 7 runs (64 atoms, 24 k-points): from 86 s to 4.4 min (both of those: 5 steps) on 16 vCPUs (Intel Xeon), summing to 20 min.", "r²SCAN+rVV10 single point with band energies, 3 runs (64 atoms, 9 k-points, bands at 26 k-points): 43 to 55 s each on 16 vCPUs (Intel Xeon), summing to 2.5 min.", "Together these used 5.9 vCPU-hours."]}}